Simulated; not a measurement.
{"formula": "LaCu2In4", "space_group": "Pnma", "property": "Bader charges", "method": {"name": "r²SCAN, with Bader's analysis of the density", "program": "our DFT code", "known_error": "In our tests on over 100 crystals, our DFT code's and VASP's mean charges of an element differed by 0.01 e in the median, and by about 0.3 e at most, in perchlorates, where our DFT code's match a calculation with all the electrons."}, "notes": ["Sites are numbered by element in the order of the structure's list, and are given only where an element's atoms differ by 0.05 e or more.", "A Bader charge is not an oxidation state: in a salt it's usually smaller, and in an alloy it also counts how the atoms share the space.", "Our own script averages the atoms' charges, and gives any maximum of the density on a bond between two like atoms of a non-metal or metalloid to those atoms.", "Electrons between the atoms, as in an electride, count as an atom's unless the density has a maximum there."], "structure": {"cell": {"a": 18.249, "b": 4.64, "c": 7.145}, "sites": [["La", "4c", 0.1367, 0.25, 0.0111], ["Cu", "4c", 0.2191, 0.25, 0.5268], ["Cu", "4c", 0.462, 0.25, 0.7388], ["In", "4c", 0.073, 0.25, 0.5033], ["In", "4c", 0.3044, 0.25, 0.2228], ["In", "4c", 0.3163, 0.25, 0.8173], ["In", "4c", 0.4674, 0.25, 0.3282]], "relaxed_in": "r²SCAN", "starting_structure": "a calculated one from the Alexandria database"}, "values": {"mean_charges_e": {"La": 1.36, "Cu": -0.5, "In": -0.09}, "charges_of_unlike_sites_e": {"In1": 0.13, "In2": -0.19, "In3": -0.11, "In4": -0.19}, "mean_basin_volumes_Å3": {"La": 23.0, "Cu": 17.5, "In": 23.3}}, "ground_state": {"method": "r²SCAN", "program": "our DFT code", "energy_above_hull_meV_per_atom": 31, "magnetic_order": "none"}, "run_times": {"this_property": ["Our DFT code, r²SCAN single point with Bader charges (28 atoms, 140 k-points): 84 s on 16 vCPUs (Intel Xeon)."]}}